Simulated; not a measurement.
{"formula": "MgAl2O4", "space_group": "Fd-3m", "property": "the optical frequencies, with the atoms that move in each", "method": {"name": "lattice dynamics at Γ, starting from the crystal as relaxed in vdW-DF-cx", "program": "VASP 6.6.1", "run_in": "vdW-DF-cx", "as_run": ["VASP calculated the vibrations at Γ from displacements in vdW-DF-cx, for the relaxed crystal."], "in_general": "The harmonic frequencies at the zone centre of the primitive cell are calculated in the ground state's own method and magnetic order, for a metal or an insulator. They leave out the longitudinal shift, anharmonicity and the rest of the zone, so they can't show that a crystal is stable. Against 15 or more crystals' measurements, r²SCAN's and HSE06's highest frequency was typically 2 or 3% off, more if soft. Our DFT code gives the force constants, or VASP the forces on displaced atoms, from which our own scripts take them. The scripts impose the crystal's symmetry and the acoustic sum rule, and find the modes."}, "notes": ["VASP calculated the vibrations at Γ from displacements in vdW-DF-cx, for the relaxed crystal."], "structure": {"origin_choice": 2, "cell": {"a": 8.126}, "sites": [["Mg", "8a", 0.125, 0.125, 0.125], ["Al", "16d", 0.5, 0.5, 0.5], ["O", "32e", 0.2635, 0.2635, 0.2635]], "relaxed_in": "vdW-DF-cx", "starting_structure": "a measured one from the Crystallography Open Database"}, "values": {"lowest_optical_vibration_at_Γ_in_cm⁻¹": 254, "highest_vibration_at_Γ_without_the_longitudinal_shift_in_cm⁻¹": 745}, "notes_on_the_results": {"notes": ["Optical vibrations at Γ in cm⁻¹, each with the element that has the largest share of its kinetic energy: 254 (×3, 78% Al), 295 (×3, 51% Mg), 305 (×3, 71% Mg), 339 (×3, 100% O), 386 (×2, 100% Al), 398 (×2, 100% O), 453 (×3, 78% O), 471 (×3, 53% Al), 543 (×3, 78% O), 567 (×3, 45% Al), 584 (×2, 100% O), 646 (100% Al), 649 (×3, 93% O), 661 (×3, 60% O), 730 (100% O), 745 (100% O). In a polar crystal these are the transverse frequencies.", "Each element's frequency in cm⁻¹, if one of its atoms moved in every primitive cell, all in step, with the other atoms held, as a root mean square over sites and directions: Mg 391, Al 444 and O 513. The root mean square of all the frequencies at Γ, with the three acoustic ones as zero, is 478 cm⁻¹."]}, "run_times": {"this_calculation": ["VASP, vdW-DF-cx forces in one displaced cell for Γ phonons, 4 runs (14 atoms, 4×4×4 k-mesh): 85 to 89 s each on 16 vCPUs, summing to 5.8 min."]}}